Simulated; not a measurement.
{"material": "amorphous Sr₀.₈Ca₀.₂O₁ on 4H-SiC", "family": "amorphous insulators on GaN and silicon carbide", "design": {"channel": "4H-SiC", "host": "Sr", "guest": "Ca", "share": 0.2, "nitrogen": 0}, "what": "one cell of amorphous Sr₀.₈Ca₀.₂O₁", "formula": "Ca10Sr40O50", "method": "Quenched from the melt with the learned potential PET-MAD, which also gave the vibrations, and relaxed with its cell in r²SCAN (our DFT code). The gap with vibrations is from one snapshot, so its difference from the gap at rest is noisy. A gap is at Γ. It passes over one filled level for every 20 anions, and up to as many empty ones that are spread over fewer than ten atoms. Our DFT code is version 0.2.0, and VASP is version 6.6.1, in our patched build r10. PET-MAD gives forces in two ways, as the gradient of its energy and by a quicker direct prediction, which needn't agree with it. This cell was quenched with the gradient, and the glasses in the method's own check against measurements with the direct forces. The optical permittivity is from r²SCAN in VASP.", "check_against_measurements": {"summary": "Barriers for holes were compared with 18 photoemission values from three groups, mostly of simple oxides on GaN. A change of insulator within one group's values was 0.63 eV off, against 1.03 eV for predicting no change, but among the metal oxides alone it was hardly better than predicting no change. Barriers for electrons failed the same check (1.6 eV off, no better than no change), and oxynitrides, the interface's own dipole and the other properties are unchecked.", "properties": {"barrier for holes": {"bar": "missed, with an error in a change of 0.63 eV, where 0.5 was allowed and predicting no change gives 1.03", "least_change_taken_as_resolved": "0.65 eV"}}, "failed": {"barrier for electrons": "an error in a change of 1.63 eV, against a bar of 0.50 and 1.60 for predicting no change"}}, "known_limit": "Against 12 measured cases on GaN and SiC, ten of this method's conduction edges were within about 0.8 eV, as often high as low. MgO's was about 3 eV too low, and that of an oxide of Al and Ti 1.5 eV too high. So a change in the barrier for electrons between insulators was no better than predicting none.", "caveats": ["By our own rule, a cell is partly crystallised if its cations' strongest Bragg peak is over half a perfect crystal's. Glassy ones have 0.15 to 0.4 of it, and some lie between.", "The hybrid's gaps of these glasses can miss those of real films by about 2 eV either way. Silica's is 9.9 eV against a measured 8.9 (Afanas'ev and Stesmans, 2000), and MgO's barriers on GaN are 2.3 eV for holes and 0.1 for electrons, against a measured 1.2 and 2.8 (Supardan and colleagues, 2019)."], "quench_ps": 13.8, "partly_crystallised": false, "density_g_cm3": 4.11, "optical_permittivity_zz": 3.35, "gap_ev": {"r2scan": 2.532, "hse06": 3.446, "dielectric_dependent_pbe0": 4.568, "dielectric_dependent_pbe0_with_vibrations": 4.234}, "cations": {"Ca": {"anions_around": 4.8, "median_bond_angstrom": 2.305}, "Sr": {"anions_around": 5.025, "median_bond_angstrom": 2.519}}, "largest_force_left_ev_angstrom": 0.059, "structure_from_learned_potential": {"lattice_angstrom": [[12.476, 0.0, 0.0], [0.0, 12.476, 0.0], [0.0, 0.0, 12.476]], "sites_fractional": [["Sr", 0.8056, 0.8344, 0.1101], ["Sr", 0.2517, 0.1472, 0.1208], ["O", 0.7993, 0.7449, 0.9468], ["O", 0.4311, 0.3652, 0.8959], ["Sr", 0.8018, 0.6165, 0.7978], ["Sr", 0.7896, 0.5649, 0.2564], ["O", 0.1549, 0.6679, 0.149], ["Sr", 0.2148, 0.2664, 0.3603], ["O", 0.5044, 0.7717, 0.942], ["O", 0.2955, 0.6528, 0.848], ["Ca", 0.0809, 0.018, 0.3404], ["O", 0.2172, 0.1557, 0.9205], ["Sr", 0.4069, 0.1801, 0.8808], ["O", 0.6785, 0.4714, 0.3979], ["O", 0.0259, 0.9346, 0.9985], ["Ca", 0.6231, 0.8409, 0.5771], ["Sr", 0.6732, 0.8651, 0.868], ["Sr", 0.8843, 0.1986, 0.7902], ["O", 0.5594, 0.0233, 0.6051], ["Sr", 0.405, 0.0998, 0.5023], ["O", 0.2909, 0.0909, 0.331], ["O", 0.6661, 0.7301, 0.7138], ["Sr", 0.0016, 0.4475, 0.7398], ["Ca", 0.1242, 0.31, 0.9175], ["O", 0.1916, 0.3971, 0.7599], ["O", 0.3955, 0.5375, 0.439], ["Sr", 0.6677, 0.1394, 0.0141], ["O", 0.2988, 0.0442, 0.662], ["O", 0.0517, 0.0518, 0.5104], ["Sr", 0.4692, 0.1587, 0.2613], ["Sr", 0.836, 0.808, 0.378], ["O", 0.1992, 0.6709, 0.555], ["Ca", 0.5803, 0.8263, 0.3014], ["O", 0.8481, 0.4949, 0.6237], ["O", 0.1354, 0.4536, 0.3769], ["O", 0.8162, 0.9918, 0.7967], ["Sr", 0.6145, 0.6265, 0.0352], ["O", 0.5877, 0.435, 0.6271], ["O", 0.531, 0.0258, 0.852], ["Sr", 0.7419, 0.3451, 0.5511], ["Sr", 0.523, 0.5791, 0.2912], ["Ca", 0.948, 0.1985, 0.5119], ["Ca", 0.1564, 0.6949, 0.7382], ["O", 0.4196, 0.5602, 0.113], ["O", 0.0775, 0.1571, 0.212], ["O", 0.702, 0.232, 0.847], ["Sr", 0.3357, 0.9108, 0.2793], ["O", 0.9384, 0.9255, 0.2435], ["Sr", 0.3316, 0.7113, 0.0339], ["Sr", 0.9464, 0.835, 0.86], ["O", 0.0128, 0.2695, 0.6549], ["O", 0.7812, 0.9178, 0.5148], ["Sr", 0.1814, 0.9115, 0.5693], ["Sr", 0.1055, 0.8494, 0.1513], ["O", 0.2865, 0.9231, 0.0781], ["O", 0.3347, 0.3095, 0.2182], ["Sr", 0.5954, 0.386, 0.8046], ["Sr", 0.1193, 0.6736, 0.362], ["Ca", 0.6698, 0.091, 0.7333], ["O", 0.1685, 0.8628, 0.3597], ["O", 0.6856, 0.5139, 0.9007], ["Sr", 0.675, 0.0677, 0.4564], ["Ca", 0.375, 0.708, 0.4825], ["O", 0.6798, 0.9584, 0.0578], ["O", 0.9295, 0.6459, 0.3737], ["Sr", 0.9325, 0.0695, 0.1142], ["O", 0.7958, 0.1571, 0.6025], ["Ca", 0.4381, 0.9505, 0.7147], ["Sr", 0.7124, 0.3182, 0.281], ["O", 0.0948, 0.8715, 0.7359], ["Sr", 0.957, 0.4833, 0.4613], ["O", 0.315, 0.281, 0.5252], ["O", 0.6882, 0.7172, 0.1991], ["Sr", 0.2523, 0.4926, 0.1973], ["Sr", 0.1821, 0.9703, 0.8932], ["O", 0.6461, 0.7361, 0.4357], ["O", 0.0084, 0.6336, 0.8267], ["Sr", 0.4879, 0.378, 0.4807], ["O", 0.519, 0.9905, 0.3419], ["Sr", 0.1981, 0.2184, 0.6692], ["O", 0.1801, 0.4364, 0.0245], ["O", 0.885, 0.3173, 0.3895], ["O", 0.9096, 0.4816, 0.1329], ["O", 0.6429, 0.4444, 0.1507], ["O", 0.4721, 0.1544, 0.0651], ["Sr", 0.7944, 0.3893, 0.0088], ["Sr", 0.4861, 0.9484, 0.0273], ["Sr", 0.2456, 0.4778, 0.5428], ["Sr", 0.4791, 0.677, 0.7725], ["O", 0.5852, 0.2301, 0.3986], ["Ca", 0.293, 0.4773, 0.8839], ["Sr", 0.9093, 0.9739, 0.6297], ["O", 0.9527, 0.3456, 0.8953], ["O", 0.4396, 0.7954, 0.6272], ["Sr", 0.9762, 0.3251, 0.2159], ["Sr", 0.6831, 0.5902, 0.5525], ["Sr", 0.471, 0.3765, 0.0844], ["O", 0.8123, 0.2237, 0.1277], ["Sr", 0.0376, 0.5686, 0.02], ["O", 0.424, 0.7482, 0.3103]]}, "structure_after_r2scan": {"lattice_angstrom": [[12.353, 0.176, 0.011], [0.176, 12.538, 0.103], [0.011, 0.103, 12.278]], "sites_fractional": [["Sr", 0.8158, 0.8531, 0.0954], ["Sr", 0.262, 0.1307, 0.1289], ["O", 0.7712, 0.749, 0.9416], ["O", 0.4356, 0.3538, 0.9019], ["Sr", 0.7878, 0.6162, 0.7804], ["Sr", 0.8029, 0.565, 0.2559], ["O", 0.1665, 0.6675, 0.1528], ["Sr", 0.2274, 0.2582, 0.3651], ["O", 0.474, 0.8041, 0.8924], ["O", 0.2804, 0.6401, 0.8577], ["Ca", 0.1159, 0.0144, 0.3559], ["O", 0.207, 0.1469, 0.9385], ["Sr", 0.3974, 0.1746, 0.8854], ["O", 0.6606, 0.4826, 0.3842], ["O", 0.0071, 0.9282, 0.0086], ["Ca", 0.5809, 0.8498, 0.5444], ["Sr", 0.6585, 0.8578, 0.8327], ["Sr", 0.8746, 0.1818, 0.7969], ["O", 0.5584, 0.0173, 0.6215], ["Sr", 0.4053, 0.0894, 0.5204], ["O", 0.3014, 0.0765, 0.3344], ["O", 0.6346, 0.7301, 0.6891], ["Sr", 0.0021, 0.4443, 0.7421], ["Ca", 0.1165, 0.3009, 0.9403], ["O", 0.1868, 0.3812, 0.793], ["O", 0.3569, 0.5497, 0.3922], ["Sr", 0.6562, 0.1249, 0.0149], ["O", 0.2989, 0.0492, 0.7045], ["O", 0.0636, 0.057, 0.5234], ["Sr", 0.4867, 0.1462, 0.2709], ["Sr", 0.8752, 0.8122, 0.3713], ["O", 0.1911, 0.6382, 0.5702], ["Ca", 0.6101, 0.8486, 0.2725], ["O", 0.8278, 0.4927, 0.6253], ["O", 0.1334, 0.4425, 0.3593], ["O", 0.8131, 0.9846, 0.7926], ["Sr", 0.618, 0.6278, 0.0258], ["O", 0.5594, 0.4482, 0.608], ["O", 0.5456, 0.0331, 0.8665], ["Sr", 0.7276, 0.3499, 0.5378], ["Sr", 0.5156, 0.601, 0.2753], ["Ca", 0.9631, 0.2116, 0.4988], ["Ca", 0.1459, 0.6845, 0.7429], ["O", 0.4154, 0.5469, 0.086], ["O", 0.0891, 0.1687, 0.2351], ["O", 0.6993, 0.2338, 0.8449], ["Sr", 0.3644, 0.894, 0.2935], ["O", 0.9735, 0.9392, 0.2626], ["Sr", 0.337, 0.7151, 0.0356], ["Sr", 0.9379, 0.8297, 0.8611], ["O", 0.06, 0.3306, 0.5842], ["O", 0.7685, 0.8975, 0.5045], ["Sr", 0.201, 0.9121, 0.5953], ["Sr", 0.1138, 0.8498, 0.1561], ["O", 0.2759, 0.9341, 0.0882], ["O", 0.3791, 0.3166, 0.2567], ["Sr", 0.5865, 0.3879, 0.7907], ["Sr", 0.1338, 0.6541, 0.3622], ["Ca", 0.6637, 0.0932, 0.7394], ["O", 0.2087, 0.84, 0.39], ["O", 0.6764, 0.5141, 0.8884], ["Sr", 0.6833, 0.0677, 0.4657], ["Ca", 0.3509, 0.7055, 0.4869], ["O", 0.6612, 0.9597, 0.1205], ["O", 0.9455, 0.6384, 0.3746], ["Sr", 0.944, 0.0877, 0.1388], ["O", 0.8152, 0.1584, 0.6007], ["Ca", 0.4381, 0.9427, 0.7466], ["Sr", 0.7219, 0.3263, 0.2695], ["O", 0.0865, 0.8657, 0.7418], ["Sr", 0.9628, 0.4792, 0.4778], ["O", 0.3274, 0.2716, 0.5319], ["O", 0.7531, 0.7456, 0.2362], ["Sr", 0.271, 0.4882, 0.2114], ["Sr", 0.1746, 0.9698, 0.8992], ["O", 0.5296, 0.7303, 0.4214], ["O", 0.9928, 0.628, 0.8277], ["Sr", 0.4776, 0.3848, 0.4407], ["O", 0.5284, 0.9807, 0.378], ["Sr", 0.2, 0.2242, 0.678], ["O", 0.1698, 0.4189, 0.0569], ["O", 0.8818, 0.334, 0.3832], ["O", 0.9134, 0.4819, 0.1198], ["O", 0.6538, 0.4687, 0.1405], ["O", 0.462, 0.1471, 0.0749], ["Sr", 0.7959, 0.3868, 0.0002], ["Sr", 0.4808, 0.9343, 0.0382], ["Sr", 0.2352, 0.4566, 0.5398], ["Sr", 0.4482, 0.6784, 0.7557], ["O", 0.6049, 0.234, 0.4002], ["Ca", 0.2951, 0.4682, 0.9122], ["Sr", 0.9057, 0.9694, 0.6183], ["O", 0.9498, 0.3253, 0.8816], ["O", 0.3895, 0.8186, 0.6243], ["Sr", 0.0154, 0.358, 0.2246], ["Sr", 0.654, 0.5984, 0.5363], ["Sr", 0.4896, 0.3715, 0.0881], ["O", 0.7948, 0.2179, 0.1169], ["Sr", 0.0489, 0.5722, 0.0239], ["O", 0.4804, 0.7784, 0.17]]}, "run_times": ["r²SCAN and HSE06 on the channel's crystal in our DFT code (8 atoms): 8 s on 16 vCPUs (Intel Xeon).", "melt and quench of the insulator on the channel with PET-MAD, 10 runs (280 atoms): 740 to 1,769 s each on 16 vCPUs (AMD EPYC, Intel Xeon).", "r²SCAN relaxation of the stack in our DFT code, 10 runs (376 atoms): 290 to 1,517 s each on 16 vCPUs (AMD EPYC, Intel Xeon).", "melt, quench and vibrations of the glass with PET-MAD, on its energy's gradient, 6 runs (100 atoms): 2,839 to 3,396 s each on 4 vCPUs (AMD EPYC).", "r²SCAN relaxation of the glass in our DFT code, 6 runs (100 atoms): 199 to 659 s each on 16 vCPUs (AMD EPYC, Intel Xeon).", "levels of the glass in our DFT code, once with HSE06 and twice with dielectric-dependent PBE0, 6 runs (100 atoms): 267 to 652 s each on 16 vCPUs (AMD EPYC, Intel Xeon)."]}